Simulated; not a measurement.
{"formula": "CsKEu2Sb2", "space_group": "P4mm", "property": "refractive index and optical absorption", "method": {"name": "r²SCAN+rVV10 by independent particles, moved to HSE06's gap, without excitons, local fields, phonons or spin–orbit coupling", "program": "dft", "known_error": "Our tests don't cover a spectrum that fails its checks."}, "notes": ["The remaining notes are on the crystal's structure and ground state.", "r²SCAN can make the volume of a compound of divalent Eu 5% too small.", "r²SCAN puts europium's filled 4f states too high, so the real gap may be much wider than r²SCAN's.", "With spin–orbit coupling a gap in r²SCAN+rVV10 is usually too narrow, so it needn't be nearer the real one than the gap without.", "r²SCAN+rVV10 can choose the wrong magnetic order, or give one to a crystal that really has none."], "caution": "Some of these results are doubtful; see the notes after them.", "structure": {"cell": {"a": 5.492, "c": 8.601}, "sites": [["Cs", "1a", 0, 0, 0], ["K", "1b", 0.5, 0.5, 0.2618], ["Eu", "2c", 0.5, 0, 0.6328], ["Sb", "1a", 0, 0, 0.4321], ["Sb", "1b", 0.5, 0.5, 0.8379]], "relaxed_in": "r²SCAN+rVV10", "starting_structure": "a calculated one from the Open Quantum Materials Database"}, "values": {"refractive_index_at_589_nm": null, "onset_of_direct_absorption_at_1_per_μm_eV": null}, "ground_state": {"method": "r²SCAN+rVV10", "program": "dft", "energy_above_hull_meV_per_atom": 45, "magnetic_order": "ferromagnetic", "kind_of_order_is_decided_in_this_method": false}, "notes_on_the_results": {"notes": ["The unshifted direct gap is under 0.15 eV. The dipoles grow as one over that gap, and a shift doesn't shrink them, so the absorption near the edge can be far too high. So none of the figures in these notes is given as a value.", "Optical spectrum by independent particles, in the DFT code with r²SCAN+rVV10, without excitons, local fields, phonons or spin–orbit coupling. Every transition is moved up by 1.18 eV, which makes the least direct gap 1.29 eV, as in HSE06. That is also its band gap.", "The transition across r²SCAN+rVV10's least direct gap, at M, is weak: its Kane energy 2|p|²/m is 0.04 eV, as a mean over polarisations (0.06 across c and 0.00 along c). That is summed over the 5 transitions within about 0.03 eV of the lowest. The first one at that point whose mean Kane energy is 1 eV or more lies 2.09 eV higher.", "Averaged over polarisations, absorption reaches 1 per μm (10⁴ cm⁻¹) at 1.32 eV, which is 0.02 eV above the band gap of 1.29 eV, and 10 per μm at 1.64 eV. At 589 nm (2.10 eV) it is 6.5 per μm.", "The polarisations' onsets lie close together: their spread, from where one reaches 1 per μm to where all do, is 0.05 eV.", "Up to 8 eV, the mean ε₂, smoothed by 0.1 eV, has peaks of 3.6 at 1.8 eV, 9.9 at 4.4 eV, 9.2 at 5.3 eV and 2.8 at 7.6 eV.", "With the ions held, the mean permittivity is 6.36 in the static limit, for a long-wave index of 2.52 and a birefringence of 0.160. At 589 nm the mean refractive index is 2.43 (2.41 across c and 2.48 along c), with a birefringence of 0.068. That photon's energy lies above the direct gap, so the index there is the real part of a complex one, and can change fast with the wavelength. The mean index rises by 0.1374 from 656 to 486 nm, for an Abbe number of 10.5, which doesn't count, since the crystal absorbs at or near those wavelengths.", "Sunlight (AM1.5G) offers 36.0 mA/cm² above the band gap of 1.29 eV, of which a film 500 nm thick on a mirror, with no reflection at its front, absorbs 35.4. With only the radiative loss of a perfect absorber with that gap, the film's efficiency would be 32.6%.", "The shift exceeds the gap that it corrects, so the strength of the absorption near the edge is uncertain. In a magnet one shift for all transitions is crude, and those within an ion's own shell, which colour many such crystals, are missing. If p, d or f levels of Sb form a band edge, spin–orbit coupling mixes them, which can brighten a weak or forbidden transition, though not one that parity forbids. r²SCAN+rVV10 misplaces the f levels of Eu, so the transitions from or to them are unreliable.", "The remaining notes are on the crystal's structure and ground state.", "The magnetic order is undecided, since the lowest states are too close to rank with confidence.", "The gap depends on the order: in r²SCAN+rVV10 and on the same k-points, another state, with opposed spins and no net moment, has a gap that is 0.11 eV wider."]}, "run_times": {"this_property": ["HSE06 single point with band energies (6 atoms, 32 k-points, bands at 2 k-points, spin-polarised): 54 s on 16 vCPUs (Intel Xeon).", "r²SCAN+rVV10 single point with independent-particle optics (6 atoms, 256 k-points, 116 bands, k·p interpolation between the k-points, spin-polarised): 3.8 min on 4 vCPUs (Intel Xeon).", "r²SCAN+rVV10 single point with independent-particle optics (6 atoms, 256 k-points, 1 k-point for the optics, 34 empty bands, spin-polarised): 3.7 min on 4 vCPUs (Intel Xeon).", "Together these used 44 vCPU-minutes."]}}